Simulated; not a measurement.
{"formula": "Ti3GeO8", "space_group": "C222", "property": "point defect", "of": {"defect": "Ge vacancy"}, "method": {"name": "HSE06 supercell at one k-point, with the atoms held where r²SCAN left them after a search in PBEsol, and corrected for its size", "program": "VASP 6.6.1, with our DFT code for the band gap and the permittivities, and pydefect 0.10.1 for the correction", "known_error": "This sort of defect wasn't checked systematically, but donors' levels deeper than 0.1 eV were 0.3 eV from measured ones on average, and anion vacancies' 0.5 eV."}, "notes": ["Charges from +2 to −4 were calculated, in a supercell of 72 atoms whose images lie 9.6 Å apart. There, at one mean-value k-point, away from Γ, VASP relaxed 58 defect structures with PBEsol, and then, with r²SCAN, the best at each charge that the defect held. A relaxation stops, often at its first step in the second functional, once it is predicted to gain under 4 meV more in the first or 8 meV in the second, and that gain is counted. One that runs out of steps may have up to 50 meV left. The size correction (after Kumagai and Oba) uses a static permittivity of 21 to 34 by axis.", "At a charge of −2 or above, the vacancy's holes can bond the anions around it in many ways. So further starting structures brought those anions together, or moved one towards the empty site. The most promising new structures, if any, were also relaxed in r²SCAN, and count where it finds them clearly lower. A still lower one isn't ruled out.", "Each charge's spin was chosen at a k-point that splits degenerate levels, and in PBEsol unless another came close there, so a higher one may be the true one. Only the nearest neighbours are listed, so longer bonds may be left out.", "The remaining notes are on the crystal's structure and ground state.", "The gap in r²SCAN is typically 20 to 30% too narrow, by our tests."], "caution": "Some of these results are doubtful; see the notes after them.", "values": {"host_band_gap_eV": 3.96, "stable_charges": [2, 1, 0, -4], "further_charges_may_be_stable": true, "transition_levels": [{"charges": "+2/+1", "above_valence_band_eV": 0.65, "below_conduction_band_eV": 3.32}, {"charges": "+1/0", "above_valence_band_eV": 1.2, "below_conduction_band_eV": 2.76}, {"charges": "0/-4", "above_valence_band_eV": 1.81, "below_conduction_band_eV": 2.16}]}, "structure": {"cell": {"a": 5.296, "b": 9.565, "c": 5.297}, "sites": [["Ti", "2a", 0, 0, 0], ["Ti", "4k", 0.25, 0.25, 0.7498], ["Ge", "2c", 0.5, 0, 0.5], ["O", "4g", 0, 0.2047, 0], ["O", "4h", 0, 0.301, 0.5], ["O", "8l", 0.2472, 0.4593, 0.7456]], "relaxed_in": "r²SCAN", "starting_structure": "a calculated one from the Alexandria database"}, "ground_state": {"method": "r²SCAN", "program": "our DFT code", "energy_above_hull_meV_per_atom": 30, "magnetic_order": "none"}, "notes_on_the_results": {"notes": ["VASP then ran HSE06 on seven of the defect's structures and on the perfect cell, with the atoms held. Those are the states that were stable in r²SCAN or might become so, and the hybrid hasn't tested any other charge. The valence-band top is the perfect cell's highest level, moved by r²SCAN's step from its k-point to the true top, and the gap of 4.0 eV is HSE06's by our DFT code.", "A hybrid can put a charge's structures and spins in another order than r²SCAN does, and tends to favour bonds between anions. So any other one that r²SCAN had relaxed was to be repeated too, if by r²SCAN's differences of energy it would come within 0.2 eV of being stable in HSE06, or within 0.8 eV where it has more such bonds than r²SCAN's choice. That added three runs, at a charge of +2, +1 and 0. For the charge of +2, a state with one more such bond lies 0.48 eV below the first one that HSE06 ran, and takes its place. r²SCAN had put it 0.06 eV above its own choice.", "As the Fermi level rises through the gap, the defect's charge goes from +2 to +1, then 0, then −4. (+2/+1) lies 0.65 eV above the valence-band top and 3.32 eV below the conduction-band bottom. (+1/0) lies 1.20 eV above the valence-band top and 2.76 eV below the conduction-band bottom. (0/−4) lies 1.81 eV above the valence-band top and 2.16 eV below the conduction-band bottom. It takes more than one electron at once (negative U), and there the charge −1 lies 0.25 eV higher, −2 lies 0.57 eV higher and −3 lies 0.72 eV higher.", "Counting from the valence-band top, the study from r²SCAN's energies, in the same gap, has (+2/+1) at 0.60 eV; (+1/0) at 1.02 eV; (0/−4) at 1.68 eV.", "At a charge of −4, its 6 nearest O (at first 1.89 Å away) move by 0.1 to 0.5 Å outwards. At a charge of 0, with two unpaired electrons and 92% of the atoms' spin on two O, its 6 nearest O (at first 1.89 Å away) move by up to 0.4 Å outwards and 0.4 Å inwards, and two O have formed a bond of 1.21 Å. At a charge of +1, with one unpaired electron and 73% of the atoms' spin on two O, one O atom nearby moves 1.9 Å, into the empty site, and then has 2 O at 1.34 to 1.38 Å. At a charge of +2, one O atom nearby moves 1.2 Å, and then has 2 O at 1.41 to 1.51 Å, while one other O atom moves 0.9 Å, and 5 atoms have between them formed 3 O–O bonds of 1.41 to 1.51 Å.", "At a charge of −1, HSE06 leaves a force of 1.9 eV/Å, net of any in the perfect cell, on an atom of a localised state that misses being stable by 0.25 eV, so that state might gain up to some tenths of an eV by relaxing.", "The study in r²SCAN has these doubts, which the hybrid hasn't tested. With the Fermi level at the valence-band top, Ti on Ge's site and a distant vacancy of Ti together may cost less, so there this vacancy may turn into such a pair.", "In the study in r²SCAN, the last hole at a charge of +2 is bound hardly more deeply, if at all, than one that traps itself in the perfect crystal, which gains 0.54 eV with its self-interaction avoided. So it may belong or pass to the host, and that charge may not be stable. In such a compound of Ti, HSE06's gap may be too wide as well as too narrow, and the levels' depths err with it."]}, "run_times": {"this_property": ["Our DFT code, r²SCAN single point (12 atoms, 72 k-points): 13 s on 4 vCPUs (Intel Xeon Platinum 8259CL).", "Our DFT code, HSE06 single point with band energies (12 atoms, 90 k-points, bands at 4 k-points): 68 s on 16 vCPUs (AMD EPYC).", "Our DFT code, r²SCAN single point with band energies (12 atoms, 162 k-points, bands at 4 k-points): 10 s on 4 vCPUs (AMD EPYC 9R45).", "Our DFT code, r²SCAN DFPT Γ-point phonons, permittivity and Born charges with their ground state (12 atoms, 5×5×5 k-mesh, further k-points of its own for the field's response): 3.0 min on 4 vCPUs (Intel Xeon Platinum 8488C).", "pydefect, finite-size charge corrections, 64 runs: 2 to 6 s each on 4 vCPUs, summing to 2.8 min.", "Its runs, timed or not, include those on the perfect crystal, and the semilocal search for the defect's structures."]}}